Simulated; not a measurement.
{"formula": "SrNiGe", "space_group": "C2/m", "property": "band gap", "method": {"name": "HSE06, without phonons or spin–orbit coupling", "program": "dft", "known_error": "In our tests HSE06 closed several narrow gaps, of up to 0.3 eV, and an optical one of 0.75 eV. A zero can also be false where the real crystal has a lower symmetry."}, "structure": {"cell": {"a": 11.815, "b": 4.148, "c": 5.706, "beta": 104.07}, "sites": [["Sr", "4i", 0.1063, 0, 0.3071], ["Ni", "4i", 0.206, 0, 0.8781], ["Ge", "4i", 0.3773, 0, 0.1896]], "relaxed_in": "r²SCAN", "starting_structure": "a calculated one from the Alexandria database"}, "values": {"band_gap_eV": 0.0}, "ground_state": {"method": "r²SCAN", "program": "dft", "energy_above_hull_meV_per_atom": 5, "band_gap_eV": 0.0, "magnetic_order": "none"}, "notes_on_the_results": {"notes": ["The remaining notes are on the crystal's structure and ground state.", "The crystal lies 5 meV per atom above another structure of this formula, one built by analogy with a form of SrPtGe, in space group P2_13."]}, "run_times": {"this_property": ["HSE06 single point with band energies (6 atoms, 135 k-points, bands at 11 k-points): 28 s on 16 vCPUs (AMD EPYC)."]}}